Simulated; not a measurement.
{"formula": "V3W3B8", "space_group": "Pmm2", "property": "Bader charges", "method": {"name": "r²SCAN, with Bader's analysis of the density", "program": "our DFT code", "known_error": "In our tests on over 100 crystals, our DFT code's and VASP's mean charges of an element differed by 0.01 e in the median, and by about 0.3 e at most, in perchlorates, where our DFT code's match a calculation with all the electrons."}, "notes": ["Sites are numbered by element in the order of the structure's list, and are given only where an element's atoms differ by 0.05 e or more.", "A Bader charge is not an oxidation state: in a salt it's usually smaller, and in an alloy it also counts how the atoms share the space.", "Our own script averages the atoms' charges, and gives any maximum of the density on a bond between two like atoms of a non-metal or metalloid to those atoms.", "Electrons between the atoms, as in an electride, count as an atom's unless the density has a maximum there.", "The values leave out spin–orbit coupling."], "caution": "The crystal's structure or ground state is in some doubt; see the notes after the results.", "values": {"mean_charges_e": {"V": 1.27, "W": 0.74, "B": -0.75}, "charges_of_unlike_sites_e": {"V1": 1.16, "V2": 1.32, "V3": 1.32, "W1": 0.78, "W2": 0.67, "W3": 0.77, "B1": -0.82, "B2": -0.78, "B3": -0.7, "B4": -0.73, "B5": -0.69, "B6": -0.67, "B7": -0.79, "B8": -0.85}, "mean_basin_volumes_Å3": {"V": 8.3, "W": 12.9, "B": 7.9}}, "structure": {"cell": {"a": 3.032, "b": 3.098, "c": 13.535}, "sites": [["V", "1a", 0, 0, 0], ["V", "1b", 0, 0.5, 0.3127], ["V", "1c", 0.5, 0, 0.8184], ["W", "1a", 0, 0, 0.6319], ["W", "1d", 0.5, 0.5, 0.1245], ["W", "1d", 0.5, 0.5, 0.5002], ["B", "1a", 0, 0, 0.1787], ["B", "1a", 0, 0, 0.445], ["B", "1b", 0, 0.5, 0.7564], ["B", "1b", 0, 0.5, 0.8831], ["B", "1c", 0.5, 0, 0.2491], ["B", "1c", 0.5, 0, 0.3756], ["B", "1d", 0.5, 0.5, 0.687], ["B", "1d", 0.5, 0.5, 0.951]], "relaxed_in": "r²SCAN", "starting_structure": "a calculated one, made by putting other elements into a structure from the Materials Project or the Crystallography Open Database and relaxing it with the learned potential PET-OMat"}, "ground_state": {"method": "r²SCAN", "program": "our DFT code", "energy_above_hull_meV_per_atom": 22, "magnetic_order": "antiferromagnetic", "kind_of_order_is_decided_in_this_method": false}, "notes_on_the_results": {"notes": ["The remaining notes are on the crystal's structure and ground state.", "The magnetic order is undecided, since the lowest states are too close to rank with confidence. Only some starts reach its moments, and DFT often gives such a metal moments that the real one lacks, so this one's may not be real."]}, "run_times": {"this_property": ["Our DFT code, r²SCAN single point with Bader charges (28 atoms, 384 k-points, spin-polarised): 1.9 min on 16 vCPUs (AMD EPYC)."]}}